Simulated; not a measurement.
{"formula": "CaCuSi", "space_group": "P-6m2", "property": "plasma frequency and Fermi velocity", "method": {"name": "r²SCAN", "program": "The DFT code and BoltzTraP2 26.3.1", "known_error": "In our tests on 28 metals, its plasma frequencies missed the measured ones by 13% in the median and were mostly too high, most of all in the magnets Fe and FeSn, at 1.7 and 2.6 times the measured."}, "notes": ["BoltzTraP2 interpolated the bands from 270 irreducible k-points. The sums over the Fermi surface are at 300 K, without spin–orbit coupling. The plasma frequency is Drude's, unscreened. All electrons are taken to have one mean free path λ, which isn't calculated. Correlations that make electrons heavier are left out."], "caution": "The crystal's structure or ground state is in some doubt; see the notes after the results.", "values": {"plasma_frequency_eV": 5.32, "rms_fermi_velocity_1e5_m_per_s": 6.92, "resistivity_times_mean_free_path_1e-16_ohm_m2": 13.0, "lowest_plasma_frequency_eV": 3.84, "highest_plasma_frequency_eV": 5.92, "resistivity_times_mean_free_path_along_best_axis_1e-16_ohm_m2": 11.5, "resistivity_times_mean_free_path_along_worst_axis_1e-16_ohm_m2": 17.2}, "structure": {"cell": {"a": 4.034, "c": 4.262}, "sites": [["Ca", "1a", 0, 0, 0], ["Cu", "1d", "1/3", "2/3", 0.5], ["Si", "1f", "2/3", "1/3", 0.5]], "relaxed_in": "r²SCAN", "starting_structure": "a calculated one from the Materials Project"}, "ground_state": {"method": "r²SCAN", "program": "dft", "energy_above_hull_meV_per_atom": 14, "magnetic_order": "none"}, "notes_on_the_results": {"notes": ["The plasma frequency is 5.92 eV in the ab plane and 3.84 along c, with a root mean square of 5.32. On their own k-mesh, these sums have 0.45 states per eV and atom at the Fermi level.", "The resistivity times λ is 11.5 × 10⁻¹⁶ Ω m² in the ab plane and 17.2 along c, with a harmonic mean of 13.0.", "The remaining notes are on the crystal's structure and ground state.", "Another structure of this formula, one built by analogy with a form of CaCuSn, in space group Imm2, lies 12 meV per atom below the crystal."]}, "run_times": {"this_property": ["r²SCAN single point with band energies, 3 runs (3 atoms, 900 k-points): from 5 s (bands at 114 k-points) to 12 s (bands at 320 k-points) on 4 vCPUs, summing to 23 s.", "BoltzTraP2, band interpolation and Boltzmann transport, 2 runs (3 atoms, 4 bands): 9 s (114 irreducible k-points) and 10 s (270 irreducible k-points) on 4 vCPUs (Intel Xeon).", "Together these used 2.8 vCPU-minutes."]}}